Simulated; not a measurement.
{"formula": "Mo2RhPt", "space_group": "Pmm2", "property": "relaxed structure and formation energy", "method": {"name": "r²SCAN", "program": "dft", "known_error": "On alloys and other crystals with few anions or none in our tests, it missed measured formation enthalpies by 0.05 eV per atom and volumes by 1.5% on average. Its competing phases and elements may have used one too. Put on one zero, their energies agreed within 0.13 meV per atom in nine of ten, but about one magnetic run in fifty ended in another state."}, "notes": ["A learned potential took the relaxation's first steps, and DFT finished it. No distortion of lower symmetry was looked for, except any that an order of spins or orbitals brings, so the crystal may be unstable against one.", "The values with spin–orbit coupling rest on a further run, with no atom moved. All the others leave it out.", "The hull is built from a list of measured and predicted phases of these elements, in the same method. Most of those were relaxed by a learned potential and then loosely by DFT, which in a few left the potential's cell as it was.", "In our tests the cohesive energies of 22 transition metals missed by 0.4 eV per atom on average, and a compound carries its elements' errors in proportion.", "The states at the Fermi level are averaged over about 0.1 eV.", "A label such as Mo1 counts that element's sites, in the structure's order.", "The formation energy is relative to bcc Mo, fcc Rh and fcc Pt.", "Our list of phases has no other structure of this formula, so none was compared."], "values": {"formation_energy_eV_per_atom": -0.29, "energy_above_hull_meV_per_atom": 0, "cohesive_energy_eV_per_atom": 5.89, "band_gap_eV": 0.0, "states_at_fermi_level_per_eV_per_atom": 0.53, "unenhanced_sommerfeld_coefficient_mJ_per_K2_per_mol_of_atoms": 1.25, "density_g_per_cm3": 13.76, "volume_Å3_per_atom": 14.79, "magnetic_order": "none", "formation_energy_with_spin_orbit_eV_per_atom": -0.289, "band_gap_with_spin_orbit_eV": 0.0, "states_at_fermi_level_with_spin_orbit_per_eV_per_atom": 0.54, "dimensions_of_bonding": 3, "is_polar": true, "nearest_neighbours_Å": {"Mo–Rh": 2.72, "Mo–Mo": 2.73, "Pt–Pt": 2.73}, "neighbours": {"Mo1": "4 Mo (2 at 2.73 and 2 at 2.75 Å), 4 Pt at 2.73 Å and 4 Rh (2 at 2.77 and 2 at 2.82 Å) [anticuboctahedron]", "Mo2": "4 Rh at 2.72 Å, 4 Mo (2 at 2.73 and 2 at 2.75 Å) and 4 Pt (2 at 2.79 and 2 at 2.80 Å) [anticuboctahedron]", "Rh": "8 Mo (4 at 2.72, 2 at 2.77 and 2 at 2.82 Å), 2 Rh at 2.73 Å and 2 Pt at 2.76 Å [anticuboctahedron]", "Pt": "2 Pt at 2.73 Å, 8 Mo (4 at 2.73, 2 at 2.79 and 2 at 2.80 Å) and 2 Rh at 2.76 Å [anticuboctahedron]"}, "lowest_mixture_of_other_formulas": [{"formula": "MoPt", "space_group": "Pmma", "share_of_atoms": 0.5, "formation_energy_eV_per_atom": -0.348, "structure_is_from": "the Materials Project"}, {"formula": "MoRh2", "space_group": "Pnma", "share_of_atoms": 0.375, "formation_energy_eV_per_atom": -0.256, "structure_is_from": "Alexandria"}, {"formula": "Mo", "share_of_atoms": 0.125}], "energy_above_that_mixture_meV_per_atom": -20}, "structure": {"cell": {"a": 2.73, "b": 4.437, "c": 4.882}, "sites": [["Mo", "1a", 0, 0, 0], ["Mo", "1b", 0, 0.5, 0.3326], ["Rh", "1c", 0.5, 0, 0.4944], ["Pt", "1d", 0.5, 0.5, 0.8314]], "relaxed_in": "r²SCAN", "before_relaxation": {"source": "a calculated one from the Open Quantum Materials Database", "space_group": "Pmm2", "cell": {"a": 2.751, "b": 4.46, "c": 4.895}, "sites": [["Mo", "1a", 0, 0, 0], ["Mo", "1b", 0, 0.5, 0.3333], ["Rh", "1c", 0.5, 0, 0.4949], ["Pt", "1d", 0.5, 0.5, 0.8319]]}}, "notes_on_the_results": {"notes": ["The relaxed crystal is itself among the listed phases, one from OQMD.", "No lower state came from starting with parallel or opposed spins."]}, "run_times": {"relaxation_and_ground_state": ["The learned potential PET-MAD, first guess at the structure, which DFT may not use (4 atoms): 12 s on 4 vCPUs (AMD EPYC).", "r²SCAN single point, 12 runs: from 8 s (4 atoms, 540 k-points, light settings) to 26 s (8 atoms, 264 k-points, spin-polarised, light settings) on 4 vCPUs (AMD EPYC), summing to 3.2 min.", "r²SCAN relaxation (4 atoms, 600 k-points, 5 steps): 22 s on 4 vCPUs (AMD EPYC).", "r²SCAN relaxation (4 atoms, 3,520 k-points, 5 steps): 20 s on 16 vCPUs (AMD EPYC).", "r²SCAN single point with band energies (4 atoms, 672 k-points, bands at 569 k-points): 28 s on 4 vCPUs (AMD EPYC).", "r²SCAN single point with density of states (4 atoms, 2,592 k-points): 31 s on 4 vCPUs (AMD EPYC).", "r²SCAN+SOC single point with density of states (4 atoms, 2,592 k-points): 40 s on 16 vCPUs (AMD EPYC).", "Together these used 35 vCPU-minutes."]}}